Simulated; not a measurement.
{"formula": "C7H4ClFO", "space_group": "P2_1/c", "property": "refractive index and optical absorption", "method": {"name": "r²SCAN+rVV10 by independent particles, moved to HSE06's gap, without excitons, local fields, phonons or spin–orbit coupling", "program": "dft", "known_error": "In our tests on three crystals of molecules or rare-gas atoms the refractive index was 6 to 9% too high, partly because their relaxed cells are denser than the measured ones."}, "notes": ["Local fields, which are strong in a molecule or a molecular ion, would lower the index most along its bonds, and can halve the birefringence, though they hardly changed a carbonate's.", "The onsets rest on HSE06's gap, which is too narrow in such crystals, and leave out excitons, which lower a real edge and so take back much of that error, or reverse it. In our two tests, that gap lay 0.3 and 0.4 eV above the measured edge of absorption.", "Coordinates of k are in the reciprocal axes of the conventional cell.", "The remaining notes are on the crystal's structure and ground state.", "In a crystal of molecules, the gap in r²SCAN+rVV10 was typically 35 to 45% narrower than by G₀W₀ in our tests."], "structure": {"cell": {"a": 9.507, "b": 9.037, "c": 7.337, "beta": 95.43}, "sites": [["C", "4e", 0.0839, 0.2359, 0.3754], ["C", "4e", 0.1426, 0.1277, 0.9227], ["C", "4e", 0.1614, 0.1105, 0.4268], ["C", "4e", 0.275, 0.1193, 0.023], ["C", "4e", 0.2926, 0.1142, 0.5265], ["C", "4e", 0.3426, 0.5202, 0.5815], ["C", "4e", 0.349, 0.249, 0.0759], ["H", "4e", 0.0186, 0.7262, 0.2014], ["H", "4e", 0.0856, 0.0278, 0.8818], ["H", "4e", 0.3485, 0.0126, 0.5641], ["H", "4e", 0.4507, 0.2419, 0.1551], ["O", "4e", 0.4435, 0.5356, 0.6895], ["Cl", "4e", 0.2626, 0.6844, 0.4742], ["F", "4e", 0.107, 0.5222, 0.8746]], "relaxed_in": "r²SCAN+rVV10", "starting_structure": "a measured one from the Crystallography Open Database"}, "values": {"refractive_index_at_long_wavelengths": 1.8, "electronic_permittivity": 3.25, "refractive_index_at_589_nm": 1.86, "refractive_index_at_589_nm_by_polarisation": {"at 31° from c": 1.51, "at 36° from a": 1.99, "along b": 2.05}, "birefringence_at_long_wavelengths": 0.468, "birefringence_at_589_nm": 0.54, "abbe_number": 18, "onset_of_direct_absorption_at_1_per_μm_eV": 4.15, "onset_above_band_gap_eV": 0.05, "onset_of_direct_absorption_at_10_per_μm_eV": 4.17, "direct_absorption_at_589_nm_per_μm": 0, "efficiency_of_an_ideal_solar_cell_0.5_μm_thick_by_direct_absorption_percent": 0.0}, "ground_state": {"method": "r²SCAN+rVV10", "program": "dft", "energy_above_hull_meV_per_atom": 266, "magnetic_order": "none"}, "notes_on_the_results": {"notes": ["Every transition is moved up by 0.76 eV, which makes the least direct gap 4.15 eV, as in HSE06. The band gap in HSE06 is 4.11 eV, and without phonons nothing is absorbed between the two.", "The transition across r²SCAN+rVV10's least direct gap, at a point near k = (0.5, 0.33, 0), is weak: its Kane energy 2|p|²/m is 1.00 eV, as a mean over polarisations. That is summed over the 2 transitions within about 0.03 eV of the lowest. The first transition at that point whose mean Kane energy is 1 eV or more lies 0.06 eV higher. But absorption is strong just above that gap, so the transition across the least direct gap doesn't describe the edge.", "Some polarisation reaches 1 per μm at 4.15 eV, and at 4.33 eV all of them do, a spread of 0.17 eV. The first polarisation lies at 41° from a and the last at 30° from c, 85° apart.", "Up to 11 eV, the mean ε₂, smoothed by 0.1 eV, has 6 peaks, of which the lowest in energy and the most prominent are 3.6 at 4.4 eV, 5.8 at 6.2 eV, 4.6 at 7.7 eV and 1.8 at 10.6 eV.", "The remaining notes are on the crystal's structure and ground state.", "Its volume ends 5% smaller than in the measured structure from which it began. The calculation leaves out thermal and zero-point expansion."]}, "run_times": {"this_property": ["HSE06 single point with band energies (56 atoms, 12 k-points, bands at 7 k-points): 29 s on 16 vCPUs (AMD EPYC).", "r²SCAN+rVV10 single point with independent-particle optics (56 atoms, 36 k-points, 249 bands, k·p interpolation between the k-points): 35 s on 16 vCPUs (AMD EPYC).", "r²SCAN+rVV10 single point with independent-particle optics (56 atoms, 36 k-points, 1 k-point for the optics, 81 empty bands): 24 s on 16 vCPUs (AMD EPYC).", "Together these used 23 vCPU-minutes."]}}